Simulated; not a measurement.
{"formula": "Cu2GaBSe4", "space_group": "I-4", "property": "lattice thermal conductivity", "of": {"temperature_K": 600}, "method": {"name": "the phonons' Boltzmann equation with three-phonon, four-phonon and isotope scattering, and wave-like tunnelling between branches, on forces from r²SCAN", "program": "The DFT code, phono3py 4.13 and FourPhonon 1.3, with our own scripts for the force constants", "known_error": "In our test of r²SCAN near 300 K on 7 crystals with such strongly damped phonons, it was typically a factor of 1.4 from the measured value, and mostly too low."}, "notes": ["The crystal is taken as perfectly ordered, and any mixing of its elements on one kind of site, as in a solid solution, would usually lower the conductivity, and greatly if their masses differ widely.", "The conductivity is a mean over directions, for the perfect lattice as it is at 0 K, whether or not that survives to this temperature.", "The force constants were fitted to the forces in 178 randomly displaced supercells, with Born charges found by perturbation theory with r²SCAN.", "The strongest bonds set the cubic forces' share, which says little of a loosely held atom.", "The carriers' medians are weighted by the heat that each mode carries, and that of the free path needn't be the product of the other two. These medians follow whichever modes still carry the heat, so more scattering can raise them.", "Branches are counted from the lowest at each wavevector.", "The phonons' mesh has 1,210 wavevectors, and a listed mode's share of the heat is that of all its equivalent wavevectors together. The modes nearest Γ also stand for the longer waves that the mesh misses, so their shares, and those of the lowest frequencies, depend on the mesh. The four-phonon rates are sampled at random, so the lifetime and share of a mode that is scattered mostly that way can be far off.", "Tunnelling between branches is in the conductivity, and is left out of the shares of the heat and of the medians.", "The grains' walls are taken to scatter every phonon. The values by axis within one grain have the bulk crystal's tunnelling.", "An element's sites are numbered in the order in which the structure lists them.", "Wavevectors q are in the reciprocal axes of the conventional cell.", "The remaining notes are on the crystal's structure and ground state.", "r²SCAN puts Cu's and Ag's filled d levels too high, so such a compound's gap is typically 0.6 to 1.1 eV too narrow, and can close."], "caution": "Some of these results are doubtful; see the notes after them.", "values": {"conductivity_W_per_m_K": 2.5, "conductivity_by_axis_W_per_m_K": {"a": 2.5, "b": 2.5, "c": 2.6}, "isotopically_pure_conductivity_W_per_m_K": 2.5, "conductivity_in_100_nm_grains_W_per_m_K": 1.6, "conductivity_by_axis_within_one_100_nm_grain_W_per_m_K": {"a": 1.6, "b": 1.6, "c": 1.6}, "frequency_below_which_heat_is_carried_in_100_nm_grains_cm-1": {"50%": 46, "90%": 91}, "percent_of_heat_by_the_lowest_three_branches_in_100_nm_grains": 84, "lattice_thermal_diffusivity_mm2_per_s": 1.2, "isochoric_heat_capacity_MJ_per_m3_K": 2.09, "heat_carriers": {"median_free_path_nm": 52, "median_speed_km_per_s": 2.5, "median_lifetime_ps": 19, "percent_of_heat_capacity_that_carries_half_the_heat": 0.42}, "frequency_below_which_heat_is_carried_cm-1": {"50%": 37, "90%": 71}, "percent_of_heat_by_frequency_cm-1": {"0 to 20": 19, "20 to 40": 36, "40 to 60": 29, "60 to 80": 8, "80 to 100": 3, "100 to 120": 2, "over 120": 4}, "percent_of_heat_by_branch": {"1": 35, "2": 31, "3": 24, "4": 1, "5": 2, "6": 1, "7 to 24": 5}, "modes_that_carry_the_most_heat": [{"branch": 3, "at": "q = (1/11, 0, 0)", "equivalent_wavevectors": 4, "frequency_cm-1": 25, "speed_km_per_s": 4.5, "lifetime_ps": 41, "percent_of_heat": 5.5}, {"branch": 3, "at": "q = (1/11, 0, 1/5)", "equivalent_wavevectors": 8, "frequency_cm-1": 41, "speed_km_per_s": 4.6, "lifetime_ps": 19, "percent_of_heat": 5.1}, {"branch": 2, "at": "q = (1/11, 0, 0)", "equivalent_wavevectors": 4, "frequency_cm-1": 17, "speed_km_per_s": 3.0, "lifetime_ps": 84, "percent_of_heat": 4.9}, {"branch": 1, "at": "q = (1/11, 0, 1/5)", "equivalent_wavevectors": 8, "frequency_cm-1": 18, "speed_km_per_s": 2.1, "lifetime_ps": 80, "percent_of_heat": 4.4}, {"branch": 3, "at": "q = (0, 0, 1/5)", "equivalent_wavevectors": 2, "frequency_cm-1": 29, "speed_km_per_s": 4.4, "lifetime_ps": 52, "percent_of_heat": 4.1}, {"branch": 1, "at": "q = (1/11, 1/11, 0)", "equivalent_wavevectors": 4, "frequency_cm-1": 17, "speed_km_per_s": 2.1, "lifetime_ps": 110, "percent_of_heat": 2.9}, {"branch": 2, "at": "q = (0, 0, 1/5)", "equivalent_wavevectors": 2, "frequency_cm-1": 19, "speed_km_per_s": 2.9, "lifetime_ps": 69, "percent_of_heat": 2.2}, {"branch": 1, "at": "q = (0, 0, 1/5)", "equivalent_wavevectors": 2, "frequency_cm-1": 19, "speed_km_per_s": 2.9, "lifetime_ps": 69, "percent_of_heat": 2.2}], "heat_capacity_weighted_anharmonic_linewidth_percent_of_frequency": 4.5, "cubic_forces_at_classical_thermal_displacements_percent_of_harmonic": 26, "four_phonon_percent_of_heat_carrying_phonons_scattering": 16, "tunnelling_percent_of_conductivity": 8}, "structure": {"cell": {"a": 5.434, "c": 10.452}, "sites": [["Cu", "2a", 0, 0, 0], ["Cu", "2c", 0, 0.5, 0.25], ["Ga", "2b", 0, 0, 0.5], ["B", "2d", 0, 0.5, 0.75], ["Se", "8g", 0.2204, 0.2728, 0.8635]], "relaxed_in": "r²SCAN", "starting_structure": "a calculated one, made by putting other elements into a structure from the Materials Project or the Crystallography Open Database and relaxing it with the learned potential PET-OMat"}, "ground_state": {"method": "r²SCAN", "program": "dft", "energy_above_hull_meV_per_atom": 36, "magnetic_order": "none"}, "notes_on_the_results": {"notes": ["The conductivity would be 18% higher without four-phonon scattering, and unchanged in the relaxation-time approximation.", "Our own correction for the longest sound waves, which phono3py's mesh samples poorly, gives 16% of the conductivity.", "Tunnelling isn't calculated again for the mean values without four-phonon scattering, with one isotope of each element and in grains, but is held at 0.19 W/(m K).", "By the fitted force constants, the lowest optical mode at Γ is 69 cm⁻¹, moving the atoms mostly perpendicular to c, with 55% of its kinetic energy on Cu (34% on Cu2 and 21% on Cu1) and 38% on Se; and the lowest mode of the waves that double the cell, at q = (1/2, 1/2, 0), is 61 cm⁻¹, moving the atoms mostly perpendicular to c, with 44% of its kinetic energy on Cu (39% on Cu1), 43% on Se and 13% on Ga.", "At 600 K its phonons are strongly damped. Heat then also shifts their frequencies, which is left out, and can change the value by a third or more.", "A separate calculation of its harmonic spectrum, by frozen waves, found no imaginary mode at its own wavevectors."]}, "run_times": {"this_property": ["Drawing of randomly displaced supercells: 2 s on 4 vCPUs (AMD EPYC).", "r²SCAN single point, 166 runs: from 13 s (24 atoms, 12 k-points) to 2.0 min (24 atoms, 18 k-points) on 4 vCPUs, summing to 90 min.", "r²SCAN single point, 16 runs: from 7 s (40 atoms, 9 k-points) to 22 s (40 atoms, 12 k-points) on 16 vCPUs, summing to 3.2 min.", "r²SCAN DFPT permittivity and Born charges with their ground state (8 atoms, 128 k-points, 432-point k-mesh for the density and further k-points of its own for the field's response): 1.7 min on 4 vCPUs (AMD EPYC 9R45).", "phono3py and FourPhonon, phonon Boltzmann transport with three-phonon scattering and randomly sampled four-phonon processes, after a fit of force constants to given forces (8 atoms, 1,210 three-phonon q-points): 2.4 min on 16 vCPUs (Intel Xeon).", "Together these used 7.6 vCPU-hours."]}}